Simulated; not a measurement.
{"formula": "V2CrPt8", "space_group": "C2/m", "property": "electric field gradients and quadrupole couplings", "method": {"name": "r²SCAN", "program": "dft", "known_error": "These runs use the DFT code's usual PAW data, as the ground state did."}, "notes": ["The gradients are for atoms at rest. Vzz is the tensor's principal value of largest size. A coupling is the size of eQVzz/h, for the isotope's tabulated quadrupole moment Q (Stone, IAEA, INDC(NDS)-0833, 2021). A site's number counts its element's sites in the structure's order.", "Spin–orbit coupling is left out, which can move the gradients at and beside Pt. In our tests it moved some heavy elements' by next to nothing, and Bi's in Bi₂Se₃ by over half.", "The gradients are those of the magnetic state, whose order, uneven filling of the orbitals or slight distortion can give a site a gradient or an asymmetry that the structure's symmetry forbids. Where it makes a site's atoms differ, the largest is given. An NQR line leaves out the hyperfine field of that order, which would split it.", "The remaining notes are on the crystal's structure and ground state.", "r²SCAN puts the magnetic metals Cr, Fe and Co too low in energy beside many of their compounds, so one that has been made can seem unstable, most of all where that element is among its competing phases.", "r²SCAN can give a metal moments that are too large, or that the real one lacks, and can choose the wrong order."], "caution": "Some of these results are doubtful; see the notes after them.", "values": {"sites": {"V": {"Vzz_1e21_V_per_m2": -0.6, "asymmetry": 0.42, "isotope": "51V", "quadrupole_coupling_size_MHz": 0.751, "highest_NQR_line_MHz": 0.158}, "Cr": {"Vzz_1e21_V_per_m2": -0.67, "asymmetry": 0.89, "isotope": "53Cr", "quadrupole_coupling_size_MHz": 2.44, "highest_NQR_line_MHz": 1.37}, "Pt1": {"Vzz_1e21_V_per_m2": 7.85, "asymmetry": 0.25, "Vzz_axis": "at 53° to its shortest bond (to V)"}, "Pt2": {"Vzz_1e21_V_per_m2": 2.07, "asymmetry": 0.87, "Vzz_axis": "along its bonds to Pt and V"}, "Pt3": {"Vzz_1e21_V_per_m2": 11.1, "asymmetry": 0.92, "Vzz_axis": "at 48° to its shortest bond (to V)"}, "Pt4": {"Vzz_1e21_V_per_m2": 3.81, "asymmetry": 0.46, "Vzz_axis": "at 31° to its shortest bond (to V)"}}}, "structure": {"cell": {"a": 14.002, "b": 3.882, "c": 6.235, "beta": 106.38}, "sites": [["V", "4i", 0.2776, 0, 0.3482], ["Cr", "2a", 0, 0, 0], ["Pt", "4i", 0.1008, 0, 0.4556], ["Pt", "4i", 0.1811, 0, 0.9146], ["Pt", "4i", 0.3563, 0, 0.8003], ["Pt", "4i", 0.4545, 0, 0.2704]], "relaxed_in": "r²SCAN", "starting_structure": "a calculated one from the Alexandria database"}, "ground_state": {"method": "r²SCAN", "program": "dft", "energy_above_hull_meV_per_atom": 42, "magnetic_order": "antiferromagnetic", "kind_of_order_is_decided_in_this_method": false}, "notes_on_the_results": {"notes": ["By Löwdin's projections in the DFT code, Pt1's d orbitals hold 8.94 electrons, and dxy + dx²−y² − (dxz + dyz)/2 − dz² is −0.01, with z along the axis of Vzz; Pt3's d orbitals hold 8.96 electrons, and dxy + dx²−y² − (dxz + dyz)/2 − dz² is 0.00, with z along the axis of Vzz; Pt4's d orbitals hold 8.99 electrons, and dxy + dx²−y² − (dxz + dyz)/2 − dz² is +0.02, with z along the axis of Vzz. These counts move charge from anions to cations, so they compare only between sites with like neighbours, and to about 0.03 electron. A positive imbalance makes Vzz more positive, but uneven p orbitals, which aren't counted, often outweigh it.", "The gradient at Pt1, Pt2, Pt3 and Pt4 is what is left of large parts that cancel.", "At V and Cr, a coarser mesh of k-points may change the gradient by up to a quarter, or by 0.04 × 10²¹ V/m² where it is small.", "We haven't compared a gradient at Pt1, Pt2, Pt3 and Pt4 with measurement, so the known error doesn't cover it.", "Where the asymmetry is near 1, Vzz's sign and axis say little."]}, "run_times": {"this_property": ["r²SCAN single point with electric field gradients (22 atoms, 576 k-points, spin-polarised): 4.2 min on 16 vCPUs (Intel Xeon).", "r²SCAN single point with electric field gradients on a coarser k-mesh as a check (22 atoms, 288 k-points, spin-polarised): 2.6 min on 16 vCPUs (Intel Xeon).", "r²SCAN single point (22 atoms, 294 k-points, spin-polarised): 2.5 min on 16 vCPUs (AMD EPYC).", "Together these used 2.5 vCPU-hours."]}}